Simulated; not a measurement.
{"formula": "C12H9MnO3S", "space_group": "P2_1/m", "property": "spin–orbit splittings at the band edges", "method": {"name": "r²SCAN with spin–orbit coupling", "program": "dft", "known_error": "In our tests on 11 semiconductors with no atom heavier than tellurium, r²SCAN's split-off energies were typically 5% under the measured ones (in Carrier and Wei, arXiv:cond-mat/0403409), while its gaps are usually too narrow, and its spin splittings have had only one test against measurement (Sakano et al., arXiv:1205.3005)."}, "notes": ["The bands, and so the gap, were made self-consistent with spin–orbit coupling, with no atom moved.", "The crystal has an inversion, which with time reversal keeps every level twofold, so no band's spins are split.", "Coordinates of k are in the reciprocal axes of the conventional cell."], "caution": "The crystal's structure or ground state is in some doubt; see the notes after the results.", "structure": {"cell": {"a": 6.287, "b": 9.016, "c": 9.808, "beta": 96.66}, "sites": [["Mn", "2e", 0.0292, 0.25, 0.3818], ["H", "2e", 0.3655, 0.25, 0.5983], ["H", "4f", 0.1194, 0.6025, 0.1162], ["H", "4f", 0.2771, 0.5655, 0.982], ["H", "4f", 0.3232, 0.0075, 0.439], ["H", "4f", 0.4, 0.6114, 0.148], ["C", "2e", 0.3402, 0.25, 0.4875], ["C", "2e", 0.9187, 0.25, 0.5381], ["C", "4f", 0.138, 0.6004, 0.6828], ["C", "4f", 0.2675, 0.5507, 0.0914], ["C", "4f", 0.276, 0.1083, 0.1313], ["C", "4f", 0.2961, 0.1695, 0.2625], ["C", "4f", 0.3133, 0.1207, 0.4036], ["O", "2e", 0.8462, 0.25, 0.6414], ["O", "4f", 0.2392, 0.4995, 0.7241], ["S", "2e", 0.2618, 0.25, 0.0153]], "relaxed_in": "r²SCAN+rVV10", "starting_structure": "a measured one from the Crystallography Open Database"}, "values": {"r²SCAN_gap_without_the_coupling_eV": 1.94, "r²SCAN_gap_with_the_coupling_eV": 1.94, "valence_top_at": "zone-boundary point k = (0, 0, 0.5)", "conduction_bottom_at": "zone-boundary point k = (0, 0, 0.5)", "valence_spin_splitting_meV": 0, "valence_spin_splitting_coefficient_α_eV_Å": 0, "conduction_spin_splitting_meV": 0, "conduction_spin_splitting_coefficient_α_eV_Å": 0}, "ground_state": {"method": "r²SCAN+rVV10", "program": "dft", "energy_above_hull_meV_per_atom": 289, "magnetic_order": "none"}, "notes_on_the_results": {"notes": ["Without the coupling, neither edge is a threefold level that lies clear of the other bands, so no split-off energy is given.", "The remaining notes are on the crystal's structure and ground state.", "In our tests on crystals of molecules, so narrow a gap in r²SCAN+rVV10 was typically 25 to 40% narrower than HSE06's."]}, "run_times": {"this_property": ["r²SCAN single point, 2 runs (52 atoms): 10 s (24 k-points) and 18 s (72 k-points) on 16 vCPUs (Intel Xeon).", "r²SCAN single point with band energies, 2 runs (52 atoms, 24 k-points): 11 s (bands at 5 k-points) and 20 s (bands at 57 k-points) on 16 vCPUs (Intel Xeon).", "r²SCAN+SOC single point with band energies (52 atoms, 24 k-points, with a search for the band edges over many further k-points): 39 s on 16 vCPUs (Intel Xeon).", "Together these used 26 vCPU-minutes."]}}